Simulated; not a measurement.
{"formula": "InSbS3", "space_group": "Pnma", "property": "point defect", "of": {"defect": "interstitial S"}, "method": {"name": "HSE06 supercell at one k-point, with the atoms relaxed from where r²SCAN+rVV10 left them after a search in PBEsol, and corrected for its size, with r²SCAN+rVV10's changes of energy in a larger supercell of 120 atoms", "program": "VASP 6.6.1, with our DFT code for the band gap and the permittivities, and pydefect 0.10.1 for the correction", "known_error": "This sort of defect wasn't checked systematically, but donors' levels deeper than 0.1 eV were 0.3 eV from measured ones on average, and anion vacancies' 0.5 eV; those tests had no larger supercell and no relaxation in the hybrid."}, "notes": ["Charges from +2 to −2 were calculated, in a supercell of 60 atoms whose images lie 10.1 Å apart. There, at one mean-value k-point, away from Γ, VASP relaxed 41 defect structures with PBEsol, and then, with r²SCAN+rVV10, the best at each charge that the defect held. A relaxation stops, often at its first step in the second functional, once it is predicted to gain under 4 meV more in the first or 8 meV in the second, and that gain is counted. One that runs out of steps may have up to 50 meV left. The size correction (after Kumagai and Oba) uses a static permittivity of 16 to 37 by axis.", "Each charge's spin was chosen in PBEsol, at a k-point that splits degenerate levels, so a higher one may be the true one. Only its likeliest places were calculated, so a lower one may have been missed. Only the nearest neighbours are listed, so longer bonds may be left out.", "The remaining notes are on the crystal's structure and ground state.", "The gap in r²SCAN+rVV10 is typically 20 to 30% too narrow, by our tests."], "caution": "Some of these results are doubtful; see the notes after them.", "structure": {"cell": {"a": 9.325, "b": 3.824, "c": 13.277}, "sites": [["In", "4c", 0.1526, 0.25, 0.0438], ["Sb", "4c", 0.0268, 0.25, 0.6505], ["S", "4c", 0.001, 0.25, 0.8833], ["S", "4c", 0.1587, 0.25, 0.484], ["S", "4c", 0.3094, 0.25, 0.2082]], "relaxed_in": "r²SCAN+rVV10", "starting_structure": "a calculated one from the Materials Project"}, "values": {"host_band_gap_eV": 2.15, "stable_charges": [2, 0], "transition_levels": [{"charges": "+2/0", "above_valence_band_eV": 0.97, "below_conduction_band_eV": 1.17}]}, "ground_state": {"method": "r²SCAN+rVV10", "program": "our DFT code", "energy_above_hull_meV_per_atom": 0, "magnetic_order": "none"}, "notes_on_the_results": {"notes": ["VASP then relaxed the perfect cell and five of the defect's structures in HSE06, on the same lattice but without dispersion forces. The perfect cell's atoms moved by up to 0.05 Å, which gained 0.19 eV, and the defect's structures were given the same moves beforehand. The valence-band top is the perfect cell's highest level, moved by r²SCAN's step from its k-point to the true top. The gap of 2.15 eV is HSE06's by our DFT code on r²SCAN's structure, plus the 0.01 eV by which relaxing widened it at the cell's k-point. These values leave out spin–orbit coupling, which narrows the ground state's gap by 0.03 eV.", "With r²SCAN+rVV10, VASP also relaxed the states that are stable or nearly so in a larger supercell, of 120 atoms whose images lie 14.8 Å apart, and corrected them likewise. That changed their energies by −0.06 eV at +2, −0.09 eV at +1, −0.07 eV at 0, −0.09 eV at −1 and +0.08 eV at −2. HSE06 wasn't run in that cell, and its energies at those charges are given the same changes.", "As the Fermi level rises through the gap, the defect's charge goes from +2 to 0. (+2/0) lies 0.97 eV above the valence-band top and 1.17 eV below the conduction-band bottom. It takes more than one electron at once (negative U), and there the charge +1 lies 0.24 eV higher. No negative state was found to be stable in the gap (though the crossing (0/−1) lies only 0.17 eV inside the conduction band).", "Counting from the valence-band top, the study from r²SCAN+rVV10's energies, in HSE06's gap of 2.14 eV on r²SCAN's structure, has (+2/0) at 0.96 eV; (0/−2) at 2.13 eV.", "At a charge of 0, it has 1 S at 2.00 Å, and one S atom has moved 1.0 Å away from it. At a charge of +2, it has 2 S at 2.01 to 2.06 Å, and one S atom has moved 0.8 Å off its site.", "At a charge of −2 it can rearrange, but the best such structure that was found misses being stable by 0.24 eV where it comes nearest: it has 2 Sb at 2.35 to 2.73 Å and 2 S at 2.71 to 2.78 Å, and one S atom has moved 0.9 Å away from it.", "The defect's own relaxation in HSE06 gained 0.05 eV at +2, 0.02 eV at +1, 0.04 eV at 0, 0.04 eV at −1 and 0.06 eV at −2.", "The following capture's numbers are only for information, and aren't settled, since one of its two states isn't counted as stable. At a charge of +1 the defect can capture a hole from the valence-band top, which frees 1.22 eV. The atoms then rearrange, by 35.4 amu^½ Å in mass-weighted distance, and give 1.44 eV to phonons, which is more than that, so it gives off no light. Of that relaxation, 0.23 eV is the correction for the cell's size, mostly for the ions' polarisation beyond it. The motion and its forces are only those within the cell. An atom moves by 1.5 Å or more, so that distance is too long if a like site lies nearer. By the forces that set off that motion, the phonons' mean energy is 9 meV, and so the Huang–Rhys factor is 160. The two states' parabolas cross 0.01 eV up, which is the classical barrier to capture without light. Any error in HSE06's gap passes into these energies. This capture is at the level (+2/+1), 1.22 eV above the valence-band top and 0.93 eV below the conduction-band bottom. That isn't among the levels above, since the state at a charge of +1 misses being stable by 0.24 eV where it comes nearest. In that state, with one unpaired electron and 47% of the atoms' spin on one S, it has 1 S at 1.97 Å.", "At a charge of −2 at least one starting structure didn't settle, or rearranged the whole cell, and is left out. Not every starting structure settled in the search for a distortion that traps a hole at a charge of −2, so a lower state at a charge of −1 may have been missed.", "The remaining notes are on the crystal's structure and ground state.", "Learned potentials relaxed some other structures of this formula and put them higher, and DFT didn't calculate them, so one may still be lower."]}, "run_times": {"this_property": ["Our DFT code, r²SCAN single point, 2 runs (20 atoms): 11 s (20 k-points) and 27 s (84 k-points) on 4 vCPUs (AMD EPYC).", "Our DFT code, r²SCAN single point with band energies, 2 runs (20 atoms, 20 k-points): 8 s (bands at 24 k-points) and 14 s (bands at 67 k-points) on 16 vCPUs (AMD EPYC).", "Our DFT code, r²SCAN single point with band energies (20 atoms, 48 k-points, bands at 4 k-points): 20 s on 4 vCPUs (AMD EPYC).", "Our DFT code, HSE06 single point with band energies (20 atoms, 24 k-points, bands at 7 k-points): 4.7 min on 16 vCPUs (AMD EPYC).", "Our DFT code, r²SCAN DFPT Γ-point phonons, permittivity and Born charges with their ground state (20 atoms, 36 k-points, further k-points of its own for the field's response): 95 s on 16 vCPUs (AMD EPYC).", "pydefect, finite-size charge corrections, 43 runs: 2 to 3 s each on 4 vCPUs, summing to 1.8 min.", "Its runs, timed or not, include those on the perfect crystal, and the semilocal search for the defect's structures."]}}